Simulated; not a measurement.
{"formula": "MgNi6Si6", "space_group": "P6/mmm", "property": "optical response and colour of a metal", "method": {"name": "r²SCAN", "program": "dft", "known_error": "In our tests on 21 metals, its reflectance near 633 nm missed the measured one by 4 percentage points in the median, but by 19 to 28 in copper, TiN and AuAl₂, and in an earlier test by 38 in VN."}, "notes": ["The spectrum is that of independent particles, without local fields or spin–orbit coupling. The free electrons' damping isn't calculated, but taken as 0.1 eV. The transitions between bands are smeared by 0.1 eV, and their lifetimes, which would smooth peaks and dips, are left out.", "A reflectance is a flat surface's at normal incidence, and the colour is that of its mirror reflection in daylight. They and ε are means over polarisations. The film is free-standing and has that mean ε, and the sunlight is AM1.5G. The sphere is far smaller than the wavelength, and a value for a range is a mean over photon energy. The dip is the lowest clear local minimum from 390 to 750 nm, and its place is only rough.", "The lowest plasmon is taken as the first energy at which ε₁ rises through zero with an ε₂ under 2, or under 5 if that zero is sharp. The strongest peak of energy loss can lie far higher. Over 8 eV ε₁ often grazes zero, so the plasmon can be many eV wide, and another zero could have counted. Its energy hasn't been tested against measurement."], "structure": {"cell": {"a": 4.856, "c": 7.593}, "sites": [["Mg", "1a", 0, 0, 0], ["Ni", "6i", 0.5, 0, 0.2505], ["Si", "2c", "1/3", "2/3", 0], ["Si", "2d", "1/3", "2/3", 0.5], ["Si", "2e", 0, 0, 0.3462]], "relaxed_in": "r²SCAN", "starting_structure": "a calculated one from the Materials Project"}, "values": {"unscreened_plasma_energy_of_free_electrons_eV": 4.11, "least_unscreened_plasma_energy_over_polarisations_eV": 3.14, "polarisation_of_plasmon_and_onset": "along c", "lowest_plasmon_eV": 20.43, "interband_onset_eV": null, "reflectance_percent": {"450 nm": 43, "550 nm": 45, "633 nm": 53, "650 nm": 54}, "permittivity_at_633_nm": {"ε1": -0.4, "ε2": 18}, "dip_in_reflectance": {"wavelength_nm": 410, "reflectance_percent": 41}, "interband_ε2": {"0.5 eV": 51, "0.75 eV": 50, "1 eV": 25, "1.25 eV": 21, "1.5 eV": 24, "2 eV": 17, "3 eV": 12, "5 eV": 15}, "plasmonic_quality_−ε1/ε2_at_633_nm": 0.02, "colour_CIELAB": {"L*": 74, "a*": 4, "b*": 5, "C*": 6}, "sunlight_absorbed_by_an_opaque_piece_percent": 46, "daylight_through_a_10_nm_film_percent": 30, "width_of_hyperbolic_range_eV": 0.0, "absorption_of_a_small_sphere_in_water_um2_per_um3": {"400 to 700 nm": 15, "700 to 1350 nm": 5.1}, "mean_interband_ε2_from_800_to_2500_nm": 33}, "ground_state": {"method": "r²SCAN", "program": "dft", "energy_above_hull_meV_per_atom": 65, "magnetic_order": "none"}, "notes_on_the_results": {"notes": ["The free electrons' plasma energy is 4.11 eV (3.1 across c and 5.6 along c). The plasmon is given for light polarised along c, where the crystal conducts best. That polarisation's ε₁ first rises through zero at 2.22 eV, but with an ε₂ of 13 that is too damped to count as a plasmon. The lowest zero that is sharp, or has little loss, is the plasmon at 20.43 eV.", "Up to 8 eV, the mean ε₂ of the transitions between bands has local peaks of 50 at 0.6 eV and 15 at 4.9 eV. For light polarised along c, the ε₂ of the transitions between bands is already over 1 at 0.3 eV, the lowest energy that is looked at, so no onset is given. A clear window, in which it stays under 1 just above the plasmon, is looked for only where the plasmon lies under 5 eV.", "At 633 nm, by axis, ε is 2.3 + 18i across c and −5.8 + 19i along c. Depending on the polarisation, it reflects 49% across c and 59% along c, a contrast of 10 points.", "The absorption of a small sphere of it in water has no strong, clear peak between 0.5 and 5 eV, but rises to 33 μm² per μm³ by 5 eV. The sphere's plasmon needs ε₁ near −3.5 and a small ε₂.", "From 1.03 eV to 2.22 eV, ε₁ is negative for one polarisation and positive for another, and that is the widest of several such stretches. But to count as hyperbolic it has to be larger in size than ε₂ in both, and no such range is 0.05 eV wide. Within that stretch it comes nearest at 1.22 eV, where ε is 9.6 + 19i across c and −15 + 29i along c."]}, "run_times": {"this_property": ["r²SCAN single point with independent-particle optics (13 atoms, 486 k-points, 81 empty bands): 35 min on 4 vCPUs (AMD EPYC)."]}}